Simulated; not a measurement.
{"formula": "Ba2YInTe5", "space_group": "Cmc2_1", "property": "the gap in a hybrid made for molecules, with unscreened exchange at long range", "method": {"name": "a long-range corrected hybrid, starting from the crystal as relaxed in r²SCAN+rVV10", "program": "dft", "settings": {"hybrid": "CAM-B3LYP"}, "run_in": "CAM-B3LYP", "as_run": ["The DFT code calculated the crystal as relaxed in r²SCAN+rVV10, with no atom moved, in CAM-B3LYP, which has 19% exact exchange at short range and 65% at long range, with parameters fitted to molecules."], "in_general": "CAM-B3LYP (Yanai et al., 2004) and LC-ωPBE (Vydrov and Scuseria, 2006) lack a crystal's screening. Spin–orbit coupling and zero-point motion are left out. Allowing for those, in our tests CAM-B3LYP's gaps were 1 to 3 eV too wide in semiconductors and main-group oxides, and LC-ωPBE's 4 to 5, reaching 5 and 7 with partly filled d shells. CAM-B3LYP was within about 1 eV in alkali halides and alkaline-earth fluorides. The DFT code gives the levels and the moments. Our own scripts find the band edges, taking levels between the k-mesh's points from a like hybrid of shorter range.", "caveats": ["Spin–orbit coupling, which is left out, may narrow this gap. In our tests on 257 tellurides, pooled over methods from PBE and r²SCAN to hybrids and G₀W₀, it took 0.2 eV off the gap in the median, and up to 0.6."]}, "notes": ["The DFT code calculated the crystal as relaxed in r²SCAN+rVV10, with no atom moved, in CAM-B3LYP, which has 19% exact exchange at short range and 65% at long range, with parameters fitted to molecules."], "structure": {"cell": {"a": 4.545, "b": 20.228, "c": 14.189}, "sites": [["Ba", "4a", 0, 0.1191, 0], ["Ba", "4a", 0, 0.1304, 0.3663], ["Y", "4a", 0, 0.2088, 0.6642], ["In", "4a", 0, 0.444, 0.249], ["Te", "4a", 0, 0.049, 0.6316], ["Te", "4a", 0, 0.2922, 0.0207], ["Te", "4a", 0, 0.3097, 0.3174], ["Te", "4a", 0, 0.3563, 0.681], ["Te", "4a", 0, 0.4956, 0.921]], "relaxed_in": "r²SCAN+rVV10", "starting_structure": "a measured one from the Crystallography Open Database"}, "values": {"band_gap_by_CAM-B3LYP_in_eV": 3.77}, "notes_on_the_results": {"notes": ["Band gap (CAM-B3LYP): 3.77 eV, direct, at Γ. Spin–orbit coupling, which is left out, may narrow this gap. In our tests on 257 tellurides, pooled over methods from PBE and r²SCAN to hybrids and G₀W₀, it took 0.2 eV off the gap in the median, and up to 0.6. r²SCAN+rVV10's own gap is 1.06 eV, and direct."]}, "run_times": {"this_calculation": ["CAM-B3LYP single point (18 atoms, 24 k-points): 2.5 min on 32 vCPUs (AMD EPYC).", "The DFT code, double-range-separated hybrid single point with band energies (18 atoms, 24 k-points, bands at 2 k-points): 3.8 min on 32 vCPUs (AMD EPYC).", "Together these used 3.3 vCPU-hours."]}}